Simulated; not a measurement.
{"formula": "NaCdAs", "space_group": "Pnma", "property": "self-trapping of a carrier as a small polaron", "of": {"carrier": "hole"}, "method": {"name": "r²SCAN supercell at one k-point, searched from several distortions in PBEsol, with the carrier's self-interaction avoided by taking its energy from an orbital of the distorted, neutral cell and its forces from a run with a twentieth of it", "program": "VASP 6.6.1, with our DFT code for the permittivities", "known_error": "In 34 cases in oxides and halides, of which only three were free holes, it agreed with measurement on whether a carrier traps itself."}, "caution": "Some of these results are doubtful; see the notes after them.", "values": {"trapping_energy_eV": 0.0}, "structure": {"cell": {"a": 7.549, "b": 4.461, "c": 8.071}, "sites": [["Na", "4c", 0.018, 0.25, 0.1741], ["Cd", "4c", 0.1507, 0.25, 0.5749], ["As", "4c", 0.2782, 0.25, 0.8912]], "relaxed_in": "r²SCAN", "starting_structure": "a measured one from the Crystallography Open Database"}, "ground_state": {"method": "r²SCAN", "program": "our DFT code", "energy_above_hull_meV_per_atom": 0, "magnetic_order": "none"}, "notes_on_the_results": {"notes": ["The supercell has 48 atoms, and its images lie 11.1 Å apart. In that cell, at one mean-value k-point, away from Γ, VASP relaxed one starting distortion with PBEsol, in which it never bound the hole, and then that one with r²SCAN. In r²SCAN, at that k-point, the undistorted cell's highest filled orbital is 84% on As and 16% on Cd, counting only what lies within spheres about the atoms.", "No self-trapped hole was found. From the likeliest starting structure it spread too far to count as localised in both functionals, even when the forces that it exerts on the atoms were artificially increased. So the trapping energy is given as 0. A large polaron, wider than the cell, isn't ruled out.", "A starting distortion around a single atom was calculated for As, and for no other element. The valence-band top is mixed with Cd's 4d levels, which r²SCAN puts too high. That favours a free hole, so a hole that would trap itself may have been missed.", "The remaining notes are on the crystal's structure and ground state.", "Learned potentials relaxed some other structures of this formula and put them higher, and DFT didn't calculate them, so one may still be lower.", "In r²SCAN, a gap as narrow as this crystal's is often half the real one, or less."]}, "run_times": {"this_property": ["Our DFT code, r²SCAN single point (12 atoms, 45 k-points): 13 s on 4 vCPUs (AMD EPYC).", "Our DFT code, r²SCAN DFPT permittivity and Born charges with their ground state (12 atoms, 45 k-points): 3.4 min on 16 vCPUs (AMD EPYC).", "Our DFT code, r²SCAN DFPT Γ-point phonons with their ground state (12 atoms, 45 k-points): 11 min on 16 vCPUs (AMD EPYC)."]}}